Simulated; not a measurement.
{"formula": "CsPu2Cl7", "space_group": "Cmmm", "property": "magnetic ground state among collinear orders", "method": {"name": "r²SCAN+rVV10", "program": "dft", "known_error": "On compounds of Ce, Yb and the actinides in our tests, it told rightly whether a magnet has a net moment or is an antiferromagnet in 29 of 41, and gave moments to 30 of 43 that have no magnetic order."}, "notes": ["The moments are spins alone, and a site's is that within a sphere whose radius is about 0.4 of its atom's shortest bond.", "The values with spin–orbit coupling rest on a further run, with no atom moved and the spins started along c. All the others leave it out. A small change in an actinide's spin doesn't show that the coupling matters little.", "A partly filled 5f shell has several states in r²SCAN, and a calculation can end in one that is up to 0.1 eV per atom above the lowest, with another gap and another ranking of the magnetic orders.", "The moments on plutonium are the spins alone, without the orbital moment, which opposes the spin and is usually as large or larger. The real moments on plutonium, and their order, may be quite different, or they may vanish. With five 5f electrons plutonium's real moment is about 1 μB at most, and with six it is zero, so a larger spin here doesn't mean a larger real moment.", "The fillings of the 5f orbitals in these states weren't compared, so some of the difference between them may not be a coupling of the spins.", "r²SCAN puts the filled 5f levels of plutonium too high and the empty ones too low, so the real gap may be much wider than r²SCAN's, as it was by 1.5 to 2 eV in our tests of three dioxides.", "With spin–orbit coupling a gap in r²SCAN+rVV10 is usually too narrow, so it needn't be nearer the real one than the gap without."], "caution": "Some of these results are doubtful; see the notes after them.", "structure": {"cell": {"a": 8.64, "b": 13.964, "c": 5.41}, "sites": [["Cs", "2a", 0, 0, 0], ["Pu", "4j", 0, 0.3039, 0.5], ["Cl", "2c", 0.5, 0, 0.5], ["Cl", "4i", 0, 0.2907, 0], ["Cl", "8q", 0.1874, 0.1389, 0.5]], "relaxed_in": "r²SCAN+rVV10", "starting_structure": "a calculated one from the Open Quantum Materials Database"}, "values": {"magnetic_order": "antiferromagnetic", "kind_of_order_is_decided_in_this_method": true, "net_moment_μB_per_formula_unit": 0.0, "site_moments_μB": {"Pu": [4.7, -4.7]}, "with_spin_orbit": {"sizes_of_spin_moments_μB": {"Pu": 4.53}}, "without_it_on_the_same_k_points": {"sizes_of_spin_moments_μB": {"Pu": 4.7}}, "list_of_orders": [{"order": "the ground state's order (spins opposed in none of the Pu–Pu pairs at 4.56 Å, all at 5.44 Å and none at 5.47 Å)", "energy_meV_per_magnetic_atom": -124}, {"order": "spins opposed in half of the Pu–Pu pairs at 4.56 Å, all at 5.44 Å and all at 5.47 Å", "energy_meV_per_magnetic_atom": -123}, {"order": "spins opposed in none of the Pu–Pu pairs at 4.56 Å, all at 5.44 Å and all at 5.47 Å", "energy_meV_per_magnetic_atom": -123}, {"order": "spins opposed in all of the Pu–Pu pairs at 4.56 Å, none at 5.44 Å and none at 5.47 Å", "energy_meV_per_magnetic_atom": -123}, {"order": "parallel spins", "energy_meV_per_magnetic_atom": 0}]}, "ground_state": {"method": "r²SCAN+rVV10", "program": "dft", "energy_above_hull_meV_per_atom": 31}, "notes_on_the_results": {"notes": ["By their coarse meshes of k-points, the list's energies can be several meV off.", "Spins are parallel out to 4.57 Å, and opposed in all of the Pu–Pu pairs at 5.41 Å and in none at 5.48 Å. The spins form alternating (001) layers, 5.4 Å apart. The pairs that Cl bridges at over 140° are Pu–Cl–Pu at 5.41 Å (172°), all opposed; and Pu–Cl–Pu at 5.48 Å (180°), all parallel.", "This is the lowest state found from 12 collinear starts. The list's distances and energies, per Pu, are from rougher runs with fewer k-points, on the structure relaxed from parallel spins. With the two compared states relaxed and with the full k-points, this state lies 132 meV per Pu below parallel spins. The list leaves out further states, from −84 up."]}}